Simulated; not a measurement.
{"film": "amorphous In–Ga–Zn oxide (In:Ga:Zn = 1:4:1)", "defect": "one added H", "method": "Plane-wave PAW DFT in VASP 6.6.1, with the potentials In_d, Ga_d_GW, Zn, O and H, at 450 eV, in a periodic amorphous cell of about 72 metal atoms, made self-consistent at the one k-point (¼, ¼, ¼). Each run begins with a rough one in PBEsol, which in a charged cell gives a BRMIX warning, as it starts from neutral atoms. Every run is a single point at a structure that r²SCAN relaxed in our DFT code, in a cell that a learned potential had quenched. A defect's structure is a minimum from a search about one site. It needn't be the lowest there, nor its charge the stable one. The cell has one defect for about 100 O, and a uniform background cancels any charge. Its O are matched to the perfect film's by the least movement, which also names any vacant site, and a distance from the defect is from the nearest of that site and its H. The O K edge is the absorption of X-rays by one O's 1s electron, in the dipole approximation, as the mean of three polarisations. The cell is made self-consistent, without spin, with a whole 1s electron or half of one taken from that O and from the cell, in the meta-GGA r²SCAN or LAK. With that density held, the empty levels are found at four special k-points. A line's energy is its level, plus the cost in total energy of the whole hole in the same functional, plus one constant for each method, which puts crystalline ZnO's highest peak at 537.6 eV, the median of seven published spectra, which span 1.1 eV. Lines are Gaussians, 1 eV wide at half height, and there are no vibrations or excitations of a second electron. Everything is for 528 to 548 eV. The edge is where the cross-section first reaches 0.25 Mb, the mean energy is weighted by it, and a peak is a maximum that stands out by 3% of the highest. An initial-state shift is the depth of r²SCAN's 1s level with no hole, less the mean in the perfect cell. For that, the levels of the half of the atoms that lie furthest from the defect are aligned with the perfect cell's. The O is the hydroxyl's, or at a vacancy the one within 4 Å whose level the vacancy changes most, up or down. It's compared with the O at the same site of the perfect film. A film's spectrum would be the mean over all its O. The initial-state shifts aren't corrected for the charged defect's periodic images or background. In, Ga and Zn count as bonded to O within 2.65, 2.35 and 2.5 Å, and to H within 2.45, 2.2 and 2.25, and H to O within 1.3.", "film's_making": "The film is modelled by 8 cubic, periodic and stoichiometric cells of 174 atoms, with no surface and no hydrogen of their own. A learned potential cooled each from a melt, at 10 K/ps from 1,900 to 700 K, at no pressure. r²SCAN relaxed the cells to zero pressure, though a cube keeps a shear stress of about 1 GPa, and aged them: it put a vacancy (neutral, and +2) or a proton at each O, or a hydride beside each metal atom, relaxed, undid that and relaxed again, and kept any form that was over 0.04 eV lower with no O–O or metal–metal bond. A wider search can still find lower ones. A sputtered or ALD film isn't made so, and its structure may differ.", "known_errors": "At three sites in r²SCAN with a whole hole, a 3×3×3 mesh in place of the four k-points changed the cross-section by 1% on average, and moved the edge and peaks by at most 0.1 eV, though a faint peak can come or go. No larger cell was tried, and no second code has repeated a spectrum.", "lab_check": "Six measured peaks of crystalline β-Ga₂O₃, In₂O₃ and Mg(OH)₂ were compared with our nearest ones. On the scale that we had fixed beforehand, from the highest peaks of ZnO and MgO, r²SCAN's with a whole hole were 1.0 eV off on average, or 30% of the peaks' spacing, which misses our bar of 15%. That matched different peaks of MgO, so after seeing the spectra we set the scale here on ZnO alone. On it the miss is 0.5 eV (15%) with a whole hole in either functional, which is no fresh test. Half a hole does as well on the oxides, but gives no separate first peak in the hydroxide. The heights weren't checked, and we found no measured spectrum of a film like these or of a defect.", "series": "O K edges: added H atoms in amorphous In–Ga–Zn oxide (In:Ga:Zn = 1:4:1)", "cell": {"name": "cell 1, site 158", "atoms_with_no_defect": "In12 Ga48 Zn12 O102", "side_Å": 12.91, "film's_density_g/cm³": 5.53}, "charge": "+1", "hydrogen_is": "a hydroxyl", "atoms_within_4_Å_of_the_defect_or_described_below,_by_their_numbers_in_this_cell,_xyz_in_Å": "H 174: 0.00 0.00 0.00; O 173: 0.38 -0.57 -0.70; O 158: -0.37 1.89 0.74; Ga 16: 1.32 0.62 -2.04; Ga 13: 2.03 -1.49 -0.15; O 110: -2.47 -0.01 -0.57; Ga 49: -1.61 -0.66 -2.10; Ga 55: -2.09 1.76 -0.04; Ga 25: 1.34 2.46 0.36; O 160: -0.48 0.69 -2.80; O 163: 2.81 0.11 -0.91; O 96: 2.20 -1.06 1.75; O 141: 1.41 2.43 -1.50; O 76: 0.50 -3.24 0.29; O 115: -2.54 1.04 1.90; Ga 51: 2.02 0.44 2.74; O 83: 0.33 0.40 3.46; O 146: 2.47 1.86 1.68; O 87: -1.51 -2.50 -2.00; In 1: -0.97 1.94 2.98; In 7: -3.41 -0.78 1.27; O 154: 2.25 -2.32 -1.91; Ga 58: -0.82 -3.37 1.62; O 113: -2.26 2.60 -1.78; O 74: -2.52 -2.76 1.29; Ga 41: -0.32 -3.71 -1.36", "O": "atom 173", "is": "a hydroxyl's O", "neighbours_(and_how_many_O_each_metal_has)": "Ga at 1.97 Å (5 O), Ga at 2.03 Å (5 O); H at 0.976 Å", "from_the_defect_Å": 0.98, "in_the_perfect_film": "Ga at 1.88 Å (5 O), Ga at 1.91 Å (6 O), Ga at 2.02 Å (5 O)", "moved_from_there_Å": 0.27, "initial-state_shift_in_r²SCAN_eV": 0.95, "of_which_the_change_from_the_perfect_film_eV": 1.72, "absorption_in_the_perfect_film": {"cross-section_in_Mb_at_every_0.5_eV_from_528_eV": {"r²SCAN, whole hole": "0.00 0.00 0.00 0.00 0.00 0.01 0.03 0.08 0.17 0.31 0.56 0.98 1.28 1.10 0.81 0.72 0.72 0.71 0.59 0.49 0.44 0.45 0.48 0.50 0.56 0.65 0.77 0.85 0.88 0.86 0.71 0.55 0.51 0.52 0.51 0.44 0.36 0.30 0.28 0.29 0.28", "r²SCAN, half a hole": "0.00 0.00 0.00 0.00 0.01 0.02 0.05 0.11 0.18 0.26 0.42 0.72 1.07 1.16 1.08 0.98 0.89 0.80 0.71 0.61 0.52 0.50 0.50 0.54 0.59 0.64 0.76 0.96 1.17 1.14 0.89 0.74 0.71 0.71 0.65 0.54 0.43 0.39 0.38 0.36 0.32", "LAK, whole hole": "0.00 0.00 0.00 0.00 0.00 0.01 0.03 0.08 0.18 0.32 0.56 0.97 1.25 1.07 0.82 0.74 0.72 0.67 0.54 0.46 0.43 0.44 0.46 0.47 0.52 0.59 0.70 0.80 0.86 0.86 0.73 0.56 0.50 0.51 0.49 0.42 0.34 0.29 0.29 0.29 0.28"}, "peaks_in_eV_(and_Mb)": {"r²SCAN, whole hole": "534.0 (1.29), 542.1 (0.89)", "r²SCAN, half a hole": "534.4 (1.16), 542.2 (1.20)", "LAK, whole hole": "534.0 (1.25), 542.3 (0.87)"}, "edge_eV": {"r²SCAN, whole hole": 532.3, "r²SCAN, half a hole": 532.43, "LAK, whole hole": 532.28}, "mean_energy_eV": {"r²SCAN, whole hole": 539.11, "r²SCAN, half a hole": 539.51, "LAK, whole hole": 539.08}}, "absorption_with_the_defect": {"cross-section_in_Mb_at_every_0.5_eV_from_528_eV": {"r²SCAN, whole hole": "0.00 0.00 0.00 0.00 0.00 0.00 0.00 0.00 0.00 0.01 0.04 0.12 0.25 0.47 0.85 1.36 1.65 1.54 1.09 0.82 0.80 0.83 0.76 0.71 0.66 0.56 0.51 0.51 0.54 0.61 0.72 0.78 0.74 0.69 0.63 0.51 0.42 0.37 0.34 0.30 0.26", "r²SCAN, half a hole": "0.00 0.00 0.00 0.00 0.00 0.00 0.00 0.00 0.00 0.02 0.05 0.10 0.19 0.31 0.52 0.87 1.12 1.11 1.07 1.02 1.00 0.97 0.89 0.96 0.95 0.80 0.71 0.66 0.66 0.73 0.84 0.95 1.03 1.00 0.86 0.69 0.57 0.49 0.42 0.36 0.33", "LAK, whole hole": "0.00 0.00 0.00 0.00 0.00 0.00 0.00 0.00 0.00 0.01 0.05 0.13 0.26 0.47 0.87 1.40 1.68 1.48 0.99 0.75 0.78 0.82 0.76 0.70 0.64 0.54 0.49 0.49 0.50 0.55 0.64 0.74 0.75 0.71 0.66 0.54 0.44 0.37 0.33 0.30 0.27"}, "peaks_in_eV_(and_Mb)": {"r²SCAN, whole hole": "536.1 (1.66), 543.5 (0.78)", "r²SCAN, half a hole": "536.2 (1.14), 539.7 (0.98), 544.1 (1.03)", "LAK, whole hole": "536.0 (1.68), 538.4 (0.82), 543.7 (0.76)"}, "edge_eV": {"r²SCAN, whole hole": 534.01, "r²SCAN, half a hole": 534.27, "LAK, whole hole": 533.98}, "mean_energy_eV": {"r²SCAN, whole hole": 539.75, "r²SCAN, half a hole": 540.54, "LAK, whole hole": 539.75}}, "change_from_the_perfect_film_eV": {"edge": {"r²SCAN, whole hole": 1.71, "r²SCAN, half a hole": 1.83, "LAK, whole hole": 1.7}, "mean energy": {"r²SCAN, whole hole": 0.64, "r²SCAN, half a hole": 1.03, "LAK, whole hole": 0.66}}, "run_times": ["r²SCAN ground state, with core levels and field gradients, in VASP, 2 runs (174 to 175 atoms): 453 to 912 s each on 16 vCPUs (AMD EPYC, Intel Xeon).", "r²SCAN single point with a core hole, and its absorption at that density, in VASP, 2 runs (174 to 175 atoms): 2,259 to 2,749 s each on 16 vCPUs (AMD EPYC).", "r²SCAN single point with half a core hole, and its absorption at that density, in VASP, 2 runs (174 to 175 atoms): 2,922 to 6,245 s each on 16 vCPUs (AMD EPYC, Intel Xeon).", "LAK single point with a core hole, and its absorption at that density, in VASP, 2 runs (174 to 175 atoms): 1,769 to 2,940 s each on 16 vCPUs (AMD EPYC, Intel Xeon).", "LAK ground state, with core levels and field gradients, in VASP, 2 runs (174 to 175 atoms): 513 to 1,061 s each on 16 vCPUs (AMD EPYC)."]}